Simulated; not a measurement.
{"formula": "Ni5S8", "space_group": "F-43m", "property": "plasma frequency and Fermi velocity", "method": {"name": "r²SCAN", "program": "The DFT code and BoltzTraP2 26.3.1", "known_error": "In our tests on 28 metals, its plasma frequencies missed the measured ones by 13% in the median and were mostly too high, most of all in the magnets Fe and FeSn, at 1.7 and 2.6 times the measured."}, "notes": ["BoltzTraP2 interpolated the bands from 45 irreducible k-points. The sums over the Fermi surface are at 300 K, without spin–orbit coupling. The plasma frequency is Drude's, unscreened. All electrons are taken to have one mean free path λ, which isn't calculated. Correlations that make electrons heavier are left out."], "values": {"plasma_frequency_eV": 2.17, "rms_fermi_velocity_1e5_m_per_s": 2.69, "resistivity_times_mean_free_path_1e-16_ohm_m2": 29.0}, "structure": {"cell": {"a": 9.382}, "sites": [["Ni", "4a", 0, 0, 0], ["Ni", "16e", 0.3771, 0.3771, 0.3771], ["S", "16e", 0.1338, 0.1338, 0.1338], ["S", "16e", 0.6151, 0.6151, 0.6151]], "relaxed_in": "r²SCAN", "starting_structure": "a calculated one from the Alexandria database"}, "ground_state": {"method": "r²SCAN", "program": "dft", "energy_above_hull_meV_per_atom": 59, "magnetic_order": "none"}, "notes_on_the_results": {"notes": ["On their own k-mesh, these sums have 0.40 states per eV and atom at the Fermi level."]}, "run_times": {"this_property": ["r²SCAN single point with band energies, 2 runs (13 atoms, 6×6×6 k-mesh): 20 s (bands at 20 k-points) and 21 s (bands at 45 k-points) on 4 vCPUs (AMD EPYC).", "r²SCAN single point with band energies (13 atoms, 6×6×6 k-mesh, bands at 320 k-points): 29 s on 16 vCPUs (AMD EPYC).", "BoltzTraP2, band interpolation and Boltzmann transport, 2 runs (13 atoms, 7 bands): 3 s (45 irreducible k-points) and 4 s (20 irreducible k-points) on 4 vCPUs (AMD EPYC).", "Together these used 11 vCPU-minutes."]}}